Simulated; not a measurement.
{"formula": "ZnGa5Al4", "space_group": "C2/m", "property": "orbital make-up of the electronic states", "method": {"name": "r²SCAN, with Löwdin's projections of the states", "program": "our DFT code", "known_error": "In our tests on 61 crystals, our DFT code and VASP agreed within 0.05 eV on a centre and 1 point on a share nine times in ten, but another choice of orbitals often changes a share by 10 to 60% of itself, and typically moves a centre by 0.1 eV, or by 0.3 for an early metal's d and 0.7 for a metal's p."}, "notes": ["Our DFT code projects the states on free atoms' orbitals, made orthogonal by Löwdin's method, and our own script averages over energy, so counts and shares are approximate.", "A shell's centre is the mean energy of the middle 80% of its filled states, over all its element's atoms, and its marks are the means around their 10% and 90% points. Its count includes its share of the bonds, so a formally empty shell has one too.", "In our tests against measurement (in arXiv:1505.05245 and arXiv:2007.11150), r²SCAN put the d states of Zn and Cd 1.6 to 3.2 eV too high.", "Energies are from the Fermi level, and states are counted down to −17 eV. A shell may have gaps between its marks, so its centre is a mean and needn't be a level. Weight in a distant band can pull a mark far out, and the centre too.", "Densities of states are of both spins, and are converged to about 5%, except beside narrow peaks and in dips. Those at the Fermi level are averaged over about 0.1 eV, so beside a steep edge they take in its tail.", "The rest of the states lies in shells that aren't named, such as most elements' outer s, or in no orbital, as between the atoms. Most metals' empty p shells aren't projected on, so their neighbours' counts and shares take in part of that weight."], "values": {"filled_shells": {"Zn 3d": {"electrons_per_atom": 9.9, "centre_eV": -7.9, "lower_mark_eV": -8.2, "upper_mark_eV": -7.5}, "Ga 4s": {"electrons_per_atom": 1.2, "centre_eV": -5.74, "lower_mark_eV": -10.1, "upper_mark_eV": -1.3}, "Ga 4p": {"electrons_per_atom": 2.0, "centre_eV": -3.96, "lower_mark_eV": -8.9, "upper_mark_eV": -0.7}, "Al 3p": {"electrons_per_atom": 2.0, "centre_eV": -4.68, "lower_mark_eV": -9.4, "upper_mark_eV": -0.9}}, "states_at_the_fermi_level_per_eV_per_atom": 0.36, "mean_states_per_eV_per_atom_in_ranges_from_the_fermi_level": {"−1.5 to 0 eV": 0.35, "−0.3 to 0 eV": 0.35, "0 to 0.3 eV": 0.36, "0 to 1.5 eV": 0.37}, "shares_at_the_fermi_level_percent": {"Ga 4p": 42, "Al 3p": 24, "Ga 4s": 13, "the rest": 20}, "states_at_the_fermi_level_per_eV_per_atom_of_its_element": {"Zn 3d": 0.013, "Ga 4s": 0.096, "Ga 4p": 0.31, "Al 3p": 0.22}}, "structure": {"cell": {"a": 13.961, "b": 3.899, "c": 7.718, "beta": 122.05}, "sites": [["Zn", "2a", 0, 0, 0], ["Ga", "2c", 0, 0, 0.5], ["Ga", "4i", 0.3264, 0, 0.3586], ["Ga", "4i", 0.3292, 0, 0.8092], ["Al", "4i", 0.1643, 0, 0.915], ["Al", "4i", 0.4975, 0, 0.7491]], "relaxed_in": "r²SCAN", "starting_structure": "a calculated one from the Alexandria database"}, "ground_state": {"method": "r²SCAN", "program": "our DFT code", "energy_above_hull_meV_per_atom": 111, "magnetic_order": "none"}, "notes_on_the_results": {"notes": ["Within 1.5 eV of the Fermi level the density of states, per eV and atom and averaged over about 0.1 eV, is highest (0.40) at +1.20 eV. Within 1.5 eV of the Fermi level it is lowest (0.33) at −1.00 eV.", "The remaining notes are on the crystal's structure and ground state.", "The crystal's relaxation began in space group P-1 with 10 atoms in the primitive cell, and ended within 0.03 Å of the higher symmetry of space group C2/m."]}, "run_times": {"this_property": ["Our DFT code, r²SCAN single point with density of states (10 atoms, 360 k-points, 1,980-point k-mesh for the density of states): 55 s on 16 vCPUs (AMD EPYC)."]}}